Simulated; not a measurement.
{"formula": "Y12Ni5Al", "space_group": "Immm", "property": "plasma frequency and Fermi velocity", "method": {"name": "r²SCAN", "program": "The DFT code and BoltzTraP2 26.3.1", "known_error": "In our tests on 28 metals, its plasma frequencies missed the measured ones by 13% in the median and were mostly too high, most of all in the magnets Fe and FeSn, at 1.7 and 2.6 times the measured."}, "notes": ["BoltzTraP2 interpolated the bands from 1530 irreducible k-points. The sums over the Fermi surface are at 300 K, without spin–orbit coupling. The plasma frequency is Drude's, unscreened. All electrons are taken to have one mean free path λ, which isn't calculated. Correlations that make electrons heavier are left out."], "structure": {"cell": {"a": 9.364, "b": 9.608, "c": 9.852}, "sites": [["Y", "8l", 0, 0.1902, 0.2118], ["Y", "8m", 0.3042, 0, 0.3249], ["Y", "8n", 0.2974, 0.183, 0], ["Ni", "2a", 0, 0, 0], ["Ni", "4g", 0, 0.3649, 0], ["Ni", "4j", 0.5, 0, 0.1236], ["Al", "2c", 0.5, 0.5, 0]], "relaxed_in": "r²SCAN", "starting_structure": "a calculated one from the Alexandria database"}, "values": {"plasma_frequency_eV": 1.68, "rms_fermi_velocity_1e5_m_per_s": 1.7, "resistivity_times_mean_free_path_1e-16_ohm_m2": 32.0, "lowest_plasma_frequency_eV": 1.62, "highest_plasma_frequency_eV": 1.78, "resistivity_times_mean_free_path_along_best_axis_1e-16_ohm_m2": 29.3, "resistivity_times_mean_free_path_along_worst_axis_1e-16_ohm_m2": 34.9}, "ground_state": {"method": "r²SCAN", "program": "dft", "energy_above_hull_meV_per_atom": 0, "magnetic_order": "none"}, "notes_on_the_results": {"notes": ["The plasma frequency is 1.78 eV along c, 1.64 along b and 1.62 along a, with a root mean square of 1.68. On their own k-mesh, these sums have 0.92 states per eV and atom at the Fermi level.", "The resistivity times λ is 29.3 × 10⁻¹⁶ Ω m² along c, 32.4 along b and 34.9 along a, with a harmonic mean of 32.0."]}, "run_times": {"this_property": ["r²SCAN single point with band energies, 10 runs (18 atoms, 96 k-points): from 17 s (bands at 38 k-points) to 97 s (bands at 765 k-points) on 16 vCPUs (AMD EPYC), summing to 8.5 min.", "BoltzTraP2, band interpolation and Boltzmann transport, 5 runs (18 atoms, 10 bands): from 3 s (38 irreducible k-points) to 14 s (1,530 irreducible k-points) on 4 vCPUs (AMD EPYC), summing to 27 s.", "Together these used 2.3 vCPU-hours."]}}